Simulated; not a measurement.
{"formula": "Ag2ZnScF7", "space_group": "Imm2", "property": "infrared spectrum", "method": {"name": "r²SCAN, from the harmonic vibrations at Γ and the Born charges", "program": "dft", "known_error": "In our tests of r²SCAN on 200 measured infrared and Raman lines of 41 crystals, half of the frequencies were within 1.6% and nine in ten within 7%, soft ones worst, but no intensity was compared with a measurement."}, "notes": ["By symmetry, the optical modes are 12A2, seen in Raman spectra alone; and 19A1 + 15B1 + 17B2, seen in both Raman and infrared spectra.", "Only a few kinds of bond are examined in naming a mode's motion, so it may also stretch others.", "The lines are at their harmonic, transverse frequencies, and a negative one is imaginary. Stability away from Γ wasn't calculated. Intensities are areas, averaged over directions and for a mole of the formula as it's written. A relative one has the largest as 100, and is null where symmetry forbids the line. Brackets give the direction of the field that is absorbed. Only the main shares of the kinetic energy are given.", "The remaining notes are on the crystal's structure and ground state.", "r²SCAN puts Cu's and Ag's filled d levels too high, so such a compound's gap is typically 1 to 2 eV too narrow, and can close."], "caution": "Some of these results are doubtful; see the notes after them.", "values": {"infrared_active_lines": 51, "strongest_line_cm-1": 478, "its_intensity_km_per_mol": 502, "total_intensity_km_per_mol": 3130, "highest_polar_longitudinal_frequency_cm-1": 582, "lines": [{"frequency_cm-1": -18, "symmetry": "A2", "relative_intensity": null, "raman_active": true, "kinetic_energy": "F 97%"}, {"frequency_cm-1": 17, "symmetry": "B2 (∥ b)", "relative_intensity": 4, "raman_active": true, "kinetic_energy": "Ag 83%"}, {"frequency_cm-1": 23, "symmetry": "A1 (∥ c)", "relative_intensity": 0, "raman_active": true, "kinetic_energy": "Ag 94%"}, {"frequency_cm-1": 25, "symmetry": "B1 (∥ a)", "relative_intensity": 0, "raman_active": true, "kinetic_energy": "Ag 95%"}, {"frequency_cm-1": 45, "symmetry": "A1 (∥ c)", "relative_intensity": 6, "raman_active": true, "kinetic_energy": "Ag 79%"}, {"frequency_cm-1": 53, "symmetry": "A2", "relative_intensity": null, "raman_active": true, "kinetic_energy": "Ag 74%, F 16%"}, {"frequency_cm-1": 55, "symmetry": "B2 (∥ b)", "relative_intensity": 0, "raman_active": true, "kinetic_energy": "Ag 54%, F 22%, Sc 18%"}, {"frequency_cm-1": 60, "symmetry": "B1 (∥ a)", "relative_intensity": 0, "raman_active": true, "kinetic_energy": "Ag 80%"}, {"frequency_cm-1": 62, "symmetry": "A1 (∥ c)", "relative_intensity": 0, "raman_active": true, "kinetic_energy": "Ag 78%, F 15%"}, {"frequency_cm-1": 62, "symmetry": "A2", "relative_intensity": null, "raman_active": true, "kinetic_energy": "Ag 93%"}, {"frequency_cm-1": 65, "symmetry": "B2 (∥ b)", "relative_intensity": 3, "raman_active": true, "kinetic_energy": "Ag 50%, F 33%"}, {"frequency_cm-1": 78, "symmetry": "B2 (∥ b)", "relative_intensity": 0, "raman_active": true, "kinetic_energy": "F 90%"}, {"frequency_cm-1": 87, "symmetry": "A1 (∥ c)", "relative_intensity": 3, "raman_active": true, "kinetic_energy": "Ag 40%, F 31%, Zn 23%"}, {"frequency_cm-1": 91, "symmetry": "B1 (∥ a)", "relative_intensity": 3, "raman_active": true, "kinetic_energy": "Ag 40%, Zn 31%, F 28%"}, {"frequency_cm-1": 95, "symmetry": "B1 (∥ a)", "relative_intensity": 0, "raman_active": true, "kinetic_energy": "F 43%, Zn 33%, Ag 21%"}, {"frequency_cm-1": 110, "symmetry": "B2 (∥ b)", "relative_intensity": 0, "raman_active": true, "kinetic_energy": "F 100%"}, {"frequency_cm-1": 115, "symmetry": "B2 (∥ b)", "relative_intensity": 4, "raman_active": true, "kinetic_energy": "F 76%, Ag 22%"}, {"frequency_cm-1": 122, "symmetry": "A2", "relative_intensity": null, "raman_active": true, "kinetic_energy": "Zn 50%, F 19%, Sc 19%"}, {"frequency_cm-1": 126, "symmetry": "A1 (∥ c)", "relative_intensity": 6, "raman_active": true, "kinetic_energy": "F 67%, Ag 26%"}, {"frequency_cm-1": 132, "symmetry": "B1 (∥ a)", "relative_intensity": 1, "raman_active": true, "kinetic_energy": "F 96%"}, {"frequency_cm-1": 132, "symmetry": "A1 (∥ c)", "relative_intensity": 13, "raman_active": true, "kinetic_energy": "F 36%, Zn 33%, Sc 24%"}, {"frequency_cm-1": 137, "symmetry": "A2", "relative_intensity": null, "raman_active": true, "kinetic_energy": "F 93%"}, {"frequency_cm-1": 141, "symmetry": "A1 (∥ c)", "relative_intensity": 4, "raman_active": true, "kinetic_energy": "F 95%"}, {"frequency_cm-1": 144, "symmetry": "A2", "relative_intensity": null, "raman_active": true, "kinetic_energy": "F 99%"}, {"frequency_cm-1": 149, "symmetry": "B1 (∥ a)", "relative_intensity": 17, "raman_active": true, "kinetic_energy": "F 50%, Zn 29%"}, {"frequency_cm-1": 152, "symmetry": "B2 (∥ b)", "relative_intensity": 44, "raman_active": true, "kinetic_energy": "F 63%"}, {"frequency_cm-1": 154, "symmetry": "A2", "relative_intensity": null, "raman_active": true, "kinetic_energy": "F 72%"}, {"frequency_cm-1": 164, "symmetry": "B1 (∥ a)", "relative_intensity": 35, "raman_active": true, "kinetic_energy": "F 54%, Zn 39%"}, {"frequency_cm-1": 167, "symmetry": "B2 (∥ b)", "relative_intensity": 2, "raman_active": true, "kinetic_energy": "F 77%"}, {"frequency_cm-1": 170, "symmetry": "A1 (∥ c)", "relative_intensity": 0, "raman_active": true, "kinetic_energy": "F 99%"}, {"frequency_cm-1": 177, "symmetry": "B1 (∥ a)", "relative_intensity": 3, "raman_active": true, "kinetic_energy": "F 98%"}, {"frequency_cm-1": 184, "symmetry": "A2", "relative_intensity": null, "raman_active": true, "kinetic_energy": "F 91%"}, {"frequency_cm-1": 190, "symmetry": "B2 (∥ b)", "relative_intensity": 0, "raman_active": true, "kinetic_energy": "F 100%"}, {"frequency_cm-1": 193, "symmetry": "A1 (∥ c)", "relative_intensity": 11, "raman_active": true, "kinetic_energy": "F 75%"}, {"frequency_cm-1": 196, "symmetry": "B1 (∥ a)", "relative_intensity": 0, "raman_active": true, "kinetic_energy": "F 89%"}, {"frequency_cm-1": 196, "symmetry": "A2", "relative_intensity": null, "raman_active": true, "kinetic_energy": "F 96%"}, {"frequency_cm-1": 220, "symmetry": "B2 (∥ b)", "relative_intensity": 1, "raman_active": true, "kinetic_energy": "F 93%"}, {"frequency_cm-1": 226, "symmetry": "A1 (∥ c)", "relative_intensity": 0, "raman_active": true, "kinetic_energy": "F 60%, Sc 21%"}, {"frequency_cm-1": 241, "symmetry": "B2 (∥ b)", "relative_intensity": 36, "raman_active": true, "kinetic_energy": "F 47%, Sc 24%"}, {"frequency_cm-1": 257, "symmetry": "A1 (∥ c)", "relative_intensity": 5, "raman_active": true, "kinetic_energy": "F 85%"}, {"frequency_cm-1": 268, "symmetry": "B1 (∥ a)", "relative_intensity": 0, "raman_active": true, "kinetic_energy": "F 100%"}, {"frequency_cm-1": 272, "symmetry": "A1 (∥ c)", "relative_intensity": 0, "raman_active": true, "kinetic_energy": "F 96%"}, {"frequency_cm-1": 278, "symmetry": "B2 (∥ b)", "relative_intensity": 0, "raman_active": true, "kinetic_energy": "F 99%"}, {"frequency_cm-1": 288, "symmetry": "A1 (∥ c)", "relative_intensity": 0, "raman_active": true, "kinetic_energy": "F 100%"}, {"frequency_cm-1": 303, "symmetry": "A1 (∥ c)", "relative_intensity": 16, "raman_active": true, "kinetic_energy": "Zn 67%, F 28%", "motion": "stretches Zn–F"}, {"frequency_cm-1": 305, "symmetry": "B2 (∥ b)", "relative_intensity": 0, "raman_active": true, "kinetic_energy": "F 37%, Sc 31%, Zn 31%", "motion": "stretches Zn–F"}, {"frequency_cm-1": 315, "symmetry": "A1 (∥ c)", "relative_intensity": 21, "raman_active": true, "kinetic_energy": "F 40%, Zn 32%, Sc 27%", "motion": "stretches Zn–F"}, {"frequency_cm-1": 341, "symmetry": "B1 (∥ a)", "relative_intensity": 20, "raman_active": true, "kinetic_energy": "F 43%, Sc 32%, Zn 25%", "motion": "stretches Zn–F"}, {"frequency_cm-1": 345, "symmetry": "A2", "relative_intensity": null, "raman_active": true, "kinetic_energy": "F 46%, Sc 31%, Zn 23%", "motion": "stretches Zn–F"}, {"frequency_cm-1": 355, "symmetry": "B1 (∥ a)", "relative_intensity": 0, "raman_active": true, "kinetic_energy": "F 100%", "motion": "stretches Zn–F"}, {"frequency_cm-1": 373, "symmetry": "B2 (∥ b)", "relative_intensity": 1, "raman_active": true, "kinetic_energy": "F 100%", "motion": "stretches Sc–F"}, {"frequency_cm-1": 393, "symmetry": "A1 (∥ c)", "relative_intensity": 0, "raman_active": true, "kinetic_energy": "F 100%", "motion": "stretches Sc–F"}, {"frequency_cm-1": 406, "symmetry": "B2 (∥ b)", "relative_intensity": 12, "raman_active": true, "kinetic_energy": "F 56%, Sc 44%", "motion": "stretches Sc–F"}, {"frequency_cm-1": 408, "symmetry": "A2", "relative_intensity": null, "raman_active": true, "kinetic_energy": "F 100%", "motion": "stretches Sc–F and Zn–F"}, {"frequency_cm-1": 409, "symmetry": "A1 (∥ c)", "relative_intensity": 95, "raman_active": true, "kinetic_energy": "F 60%, Sc 40%", "motion": "stretches Sc–F"}, {"frequency_cm-1": 452, "symmetry": "B1 (∥ a)", "relative_intensity": 94, "raman_active": true, "kinetic_energy": "F 79%", "motion": "stretches Zn–F"}, {"frequency_cm-1": 478, "symmetry": "B2 (∥ b)", "relative_intensity": 100, "raman_active": true, "kinetic_energy": "F 67%, Sc 33%", "motion": "stretches Sc–F"}, {"frequency_cm-1": 486, "symmetry": "A1 (∥ c)", "relative_intensity": 13, "raman_active": true, "kinetic_energy": "F 67%, Sc 33%", "motion": "stretches Sc–F"}, {"frequency_cm-1": 494, "symmetry": "A2", "relative_intensity": null, "raman_active": true, "kinetic_energy": "F 64%, Sc 35%", "motion": "stretches Sc–F"}, {"frequency_cm-1": 512, "symmetry": "B1 (∥ a)", "relative_intensity": 45, "raman_active": true, "kinetic_energy": "F 74%, Sc 24%", "motion": "stretches Sc–F and Zn–F"}, {"frequency_cm-1": 521, "symmetry": "B2 (∥ b)", "relative_intensity": 2, "raman_active": true, "kinetic_energy": "F 99%", "motion": "stretches Sc–F and Zn–F"}, {"frequency_cm-1": 539, "symmetry": "B1 (∥ a)", "relative_intensity": 2, "raman_active": true, "kinetic_energy": "F 100%", "motion": "stretches Zn–F"}, {"frequency_cm-1": 552, "symmetry": "A1 (∥ c)", "relative_intensity": 0, "raman_active": true, "kinetic_energy": "F 100%", "motion": "stretches Sc–F and Zn–F"}]}, "structure": {"cell": {"a": 7.445, "b": 10.61, "c": 7.785}, "sites": [["Ag", "4c", 0.2431, 0, 0], ["Ag", "4d", 0, 0.2635, 0.2146], ["Zn", "4c", 0.2477, 0, 0.4661], ["Sc", "4d", 0, 0.2485, 0.7186], ["F", "2a", 0, 0, 0.3762], ["F", "2b", 0, 0.5, 0.0489], ["F", "4d", 0, 0.1552, 0.948], ["F", "4d", 0, 0.3474, 0.4932], ["F", "8e", 0.1979, 0.133, 0.6458], ["F", "8e", 0.1999, 0.3663, 0.7857]], "relaxed_in": "r²SCAN", "starting_structure": "a calculated one from the Materials Cloud three-dimensional crystals database, as copied in the data set Massive Atomic Diversity"}, "ground_state": {"method": "r²SCAN", "program": "dft", "energy_above_hull_meV_per_atom": 12, "magnetic_order": "none"}, "notes_on_the_results": {"notes": ["The second strongest line, at 409 cm⁻¹, is 95% as strong as the strongest, so a small error could make them change places.", "The Born charges, as means over directions and each element's atoms, are 1.37 for Ag, 2.38 for Zn, 3.69 for Sc and −1.26 for F. A line's dipole needn't follow from the mean Born charges, since their principal values run from −1.93 to −0.82 for F.", "The polar mode at 17 cm⁻¹ is so soft that a small error in the forces would move it far.", "The lowest vibration at Γ, at 18i cm⁻¹, is too near zero to tell whether the crystal would distort."]}, "run_times": {"this_property": ["r²SCAN DFPT Γ-point phonons, permittivity and Born charges with their ground state (22 atoms, 48 k-points, further k-points of its own for the field's response): 1.7 min on 16 vCPUs (AMD EPYC)."]}}